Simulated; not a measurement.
{"series": "Exchange of hydroxide, oxide or water for C₂H₅NO₂, to give M(III) with 2 × glycinate, at a net charge of 0", "what_changes": "the element M", "about": "These values are gathered from the members' own records, and the series may have further members that aren't given here. A pair of members is compared in the methods that have both. The methods disagree on it if two put it in opposite orders, each by more than any stated margin, and it's otherwise too close to tell if one is within that margin. Signs are counted likewise. A percentage is null where the mean size is within the margin. Agreement between methods doesn't show that they're right.", "quantities": [{"quantity": "log₁₀ K of exchange, with 12 outer waters", "methods_and_checks": ["Single points in def2-TZVPD and SMD water, with any CCSD(T) in a local approximation (DLPNO) and near its basis limit, on B3LYP-D4's structures and vibrations of the lowest forms that a learned potential proposed, at 25 °C. Any CCSD(T) has ωB97M-V's outer waters. All methods share their arrangements, which scatter by about 6 kJ/mol a solute, so small differences between members may be chance. We found too few measured constants of this sort to check it. As a rough guide, this is the check of our binding constants. Against 553 binding constants that were measured, or follow from measured constants, ωB97M-V's values with 12 outer waters were 2.5 powers of ten off on average (50% of their mean size), with a mean error of +1.8."], "members": [{"member": "B", "note": "[B(C₂H₄NO₂)(OH)₂] + C₂H₅NO₂ ⇌ [B(C₂H₄NO₂)(C₂H₅NO₂)(OH)₂].", "ωB97M-V": -1.8, "PBE0-D3(BJ)": -3.1, "r²SCAN-D4": -2.1, "CCSD(T)": -2.2}, {"member": "As", "note": "[As(C₂H₄NO₂)(OH)₂] + C₂H₅NO₂ ⇌ [As(C₂H₄NO₂)₂(OH)] + H₂O. Its record lists a doubt.", "ωB97M-V": -6.7, "PBE0-D3(BJ)": -6.6, "r²SCAN-D4": -7.7, "CCSD(T)": -6.3}, {"member": "Sb", "note": "[Sb(C₂H₄NO₂)(OH)₂(H₂O)] + C₂H₅NO₂ ⇌ [Sb(C₂H₄NO₂)₂(OH)(H₂O)] + H₂O. Its record lists a doubt.", "ωB97M-V": 1.9, "PBE0-D3(BJ)": 1.8, "r²SCAN-D4": 2.4, "CCSD(T)": 1.5}], "agreement": {"margin": 0.5, "all methods": {"on_each_member's_sign": {"agree": 3, "disagree": 0}, "on_each_pair's_order": {"agree": 3, "disagree": 0}}, "PBE0-D3(BJ) against ωB97M-V": {"on_each_member's_sign": {"agree": 3, "disagree": 0}, "on_each_pair's_order": {"agree": 3, "disagree": 0}, "mean_difference": -0.433, "mean_absolute_difference_as_percent_of_the_mean_size": 14.4, "mean_absolute_difference_in_changes_between_members_as_percent_of_their_mean_size": 16.3}, "r²SCAN-D4 against ωB97M-V": {"on_each_member's_sign": {"agree": 3, "disagree": 0}, "on_each_pair's_order": {"agree": 3, "disagree": 0}, "mean_difference": -0.267, "mean_absolute_difference_as_percent_of_the_mean_size": 17.3, "mean_absolute_difference_in_changes_between_members_as_percent_of_their_mean_size": 17.4}, "CCSD(T) against ωB97M-V": {"on_each_member's_sign": {"agree": 3, "disagree": 0}, "on_each_pair's_order": {"agree": 3, "disagree": 0}, "mean_difference": -0.133, "mean_absolute_difference_as_percent_of_the_mean_size": 11.5, "mean_absolute_difference_in_changes_between_members_as_percent_of_their_mean_size": 9.3}}}, {"quantity": "log₁₀ K of exchange, with no outer waters", "methods_and_checks": ["Single points in def2-TZVPD and SMD water, with any CCSD(T) in a local approximation (DLPNO) and near its basis limit, on B3LYP-D4's structures and vibrations of the lowest forms that a learned potential proposed, at 25 °C. Each species' form was chosen by ωB97M-V, allowing for outer waters, and so needn't be its lowest without them, or in another method. We found too few measured constants of this sort to check it. As a rough guide, this is the check of our binding constants. Against 553 binding constants that were measured, or follow from measured constants, ωB97M-V's values with no outer waters were 9.3 powers of ten off on average (185% of their mean size), with a mean error of +9.3."], "members": [{"member": "B", "note": "[B(C₂H₄NO₂)(OH)₂] + C₂H₅NO₂ ⇌ [B(C₂H₄NO₂)(C₂H₅NO₂)(OH)₂].", "ωB97M-V": -4.8, "PBE0-D3(BJ)": -5.5, "r²SCAN-D4": -4.4, "LC-ωPBE-D3(BJ)": -6.0, "CCSD(T)": -5.3}, {"member": "As", "note": "[As(C₂H₄NO₂)(OH)₂] + C₂H₅NO₂ ⇌ [As(C₂H₄NO₂)₂(OH)] + H₂O. Its record lists a doubt.", "ωB97M-V": -4.2, "PBE0-D3(BJ)": -3.1, "r²SCAN-D4": -3.5, "LC-ωPBE-D3(BJ)": -4.1, "CCSD(T)": -3.8}, {"member": "Sb", "note": "[Sb(C₂H₄NO₂)(OH)₂(H₂O)] + C₂H₅NO₂ ⇌ [Sb(C₂H₄NO₂)₂(OH)(H₂O)] + H₂O. Its record lists a doubt.", "ωB97M-V": -1.1, "PBE0-D3(BJ)": -0.6, "r²SCAN-D4": -1.0, "LC-ωPBE-D3(BJ)": -1.3, "CCSD(T)": -1.6}], "agreement": {"margin": 0.5, "all methods": {"on_each_member's_sign": {"agree": 3, "disagree": 0}, "on_each_pair's_order": {"agree": 3, "disagree": 0}}, "PBE0-D3(BJ) against ωB97M-V": {"on_each_member's_sign": {"agree": 3, "disagree": 0}, "on_each_pair's_order": {"agree": 3, "disagree": 0}, "mean_difference": 0.3, "mean_absolute_difference_as_percent_of_the_mean_size": 22.8, "mean_absolute_difference_in_changes_between_members_as_percent_of_their_mean_size": 48.6}, "r²SCAN-D4 against ωB97M-V": {"on_each_member's_sign": {"agree": 3, "disagree": 0}, "on_each_pair's_order": {"agree": 3, "disagree": 0}, "mean_difference": 0.4, "mean_absolute_difference_as_percent_of_the_mean_size": 11.9, "mean_absolute_difference_in_changes_between_members_as_percent_of_their_mean_size": 16.2}, "LC-ωPBE-D3(BJ) against ωB97M-V": {"on_each_member's_sign": {"agree": 3, "disagree": 0}, "on_each_pair's_order": {"agree": 3, "disagree": 0}, "mean_difference": -0.433, "mean_absolute_difference_as_percent_of_the_mean_size": 14.9, "mean_absolute_difference_in_changes_between_members_as_percent_of_their_mean_size": 35.1}, "CCSD(T) against ωB97M-V": {"on_each_member's_sign": {"agree": 3, "disagree": 0}, "on_each_pair's_order": {"agree": 3, "disagree": 0}, "mean_difference": -0.2, "mean_absolute_difference_as_percent_of_the_mean_size": 13.9, "mean_absolute_difference_in_changes_between_members_as_percent_of_their_mean_size": 24.3}}}, {"quantity": "the product's shortest bond from the centre to that ligand, in Å", "methods_and_checks": ["B3LYP-D4 in C-PCM water, with no outer waters. Each species' form was chosen by ωB97M-V, allowing for outer waters, and so needn't be its lowest without them, or in another method."], "members": [{"member": "B", "note": "In [B(C₂H₄NO₂)(C₂H₅NO₂)(OH)₂].", "B3LYP-D4": 1.542}, {"member": "As", "note": "In [As(C₂H₄NO₂)₂(OH)].", "B3LYP-D4": 1.91}, {"member": "Sb", "note": "In [Sb(C₂H₄NO₂)₂(OH)(H₂O)].", "B3LYP-D4": 2.358}]}]}